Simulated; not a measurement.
{"formula": "CoNb4C2S4", "space_group": "P2/m", "property": "plasma frequency and Fermi velocity", "method": {"name": "r²SCAN", "program": "The DFT code and BoltzTraP2 26.3.1", "known_error": "In our tests on 28 metals, its plasma frequencies missed the measured ones by 13% in the median and were mostly too high, most of all in the magnets Fe and FeSn, at 1.7 and 2.6 times the measured."}, "notes": ["BoltzTraP2 interpolated the bands from 11116 irreducible k-points. The sums over the Fermi surface are at 300 K, without spin–orbit coupling. The plasma frequency is Drude's, unscreened. All electrons are taken to have one mean free path λ, which isn't calculated. Correlations that make electrons heavier are left out.", "These are the figures of the magnetic order that is given, and can change much with that order.", "The remaining notes are on the crystal's structure and ground state.", "r²SCAN can give a metal moments that are too large, or that the real one lacks, and can choose the wrong order.", "r²SCAN puts the magnetic metals Cr, Fe and Co too low in energy beside many of their compounds, so this crystal's energy above the hull may be too high."], "structure": {"cell": {"a": 5.753, "b": 3.326, "c": 8.63, "beta": 102.43}, "sites": [["Co", "1a", 0, 0, 0], ["Nb", "2m", 0.1146, 0, 0.3629], ["Nb", "2n", 0.3698, 0.5, 0.6357], ["C", "1f", 0, 0.5, 0.5], ["C", "1g", 0.5, 0, 0.5], ["S", "2m", 0.2763, 0, 0.8323], ["S", "2n", 0.2269, 0.5, 0.1682]], "relaxed_in": "r²SCAN", "starting_structure": "a calculated one from the Materials Project"}, "values": {"plasma_frequency_eV": 1.96, "rms_fermi_velocity_1e5_m_per_s": 2.86, "resistivity_times_mean_free_path_1e-16_ohm_m2": 40.8, "lowest_plasma_frequency_eV": 1.07, "highest_plasma_frequency_eV": 2.39, "resistivity_times_mean_free_path_along_best_axis_1e-16_ohm_m2": 28.2, "resistivity_times_mean_free_path_along_worst_axis_1e-16_ohm_m2": 113}, "ground_state": {"method": "r²SCAN", "program": "dft", "energy_above_hull_meV_per_atom": 14, "magnetic_order": "antiferromagnetic"}, "notes_on_the_results": {"notes": ["The plasma frequency is 2.39 eV at 6° from a, 2.15 along b and 1.07 at 6° from the normal to the ab plane, with a root mean square of 1.96. On their own k-mesh, these sums have 0.26 states per eV and atom at the Fermi level.", "The resistivity times λ is 28.2 × 10⁻¹⁶ Ω m² at 6° from a, 34.3 along b and 113 at 6° from the normal to the ab plane, with a harmonic mean of 40.8."]}, "run_times": {"this_property": ["r²SCAN single point with band energies, 40 runs (22 atoms, 320 k-points, spin-polarised): from 50 s (bands at 69 k-points) to 2.3 min (bands at 529 k-points) on 16 vCPUs (AMD EPYC), summing to 66 min.", "BoltzTraP2, band interpolation and Boltzmann transport, 4 runs (22 atoms, 14 bands): from 4 s (69 irreducible k-points) to 12 s (1,371 irreducible k-points) on 4 vCPUs (AMD EPYC), summing to 25 s.", "BoltzTraP2, band interpolation and Boltzmann transport, 2 runs (22 atoms, 14 bands): 42 s (3,865 irreducible k-points) and 5.1 min (11,116 irreducible k-points) on 32 vCPUs (AMD EPYC).", "Together these used 21 vCPU-hours."]}}